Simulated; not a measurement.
{"formula": "RbBe2(BO3)F2", "space_group": "R32", "property": "band gap", "method": {"name": "HSE06, without phonons or spin–orbit coupling, but for the values that name the coupling", "program": "dft"}, "notes": ["HSE06's band edges were sought on its k-mesh, at points where the ground state's bands lie at or near their edges, and where its own levels pointed to a narrower gap. So a place that symmetry doesn't fix is usually taken from those bands, and is only rough.", "Coordinates of k are in the reciprocal axes of the conventional cell."], "structure": {"cell": {"a": 4.442, "c": 19.744}, "sites": [["Rb", "3a", 0, 0, 0], ["Be", "6c", 0, 0, 0.1952], ["B", "3b", 0, 0, 0.5], ["O", "9e", 0.3087, 0, 0.5], ["F", "6c", 0, 0, 0.2725]], "relaxed_in": "r²SCAN", "starting_structure": "a measured one from the Crystallography Open Database"}, "values": {"band_gap_eV": 7.94, "gap_type": "indirect, but nearly direct", "valence_top_at": "near k = (0, 0, 1)", "conduction_bottom_at": "Γ", "least_direct_gap_eV": 7.95, "least_direct_gap_at": "Γ", "band_gap_with_spin_orbit_eV": 7.93}, "measured": ["The measured optical gap is 8.18 eV, at an unstated temperature, taken here to be of the form with space group R32 (quoted by Kang and Lin, Light: Science & Applications, 2022).", "A measured optical gap includes the effect of vibrations, which usually narrow it, by as much as 1 eV in the widest gaps. The exciton's binding lowers it too, and only some calculations include that. It can lie above a calculated one where the gap is indirect or forbidden, or where it is read from a Tauc plot, which depends on the kind of transition that is assumed.", "Measured: optical gap 7.75 eV (UV absorption edge).", "Measured: optical gap 8.18 eV (UV absorption edge)."], "ground_state": {"method": "r²SCAN", "program": "dft", "energy_above_hull_meV_per_atom": 0, "band_gap_eV": 6.76, "magnetic_order": "none"}, "notes_on_the_results": {"notes": ["The gap with spin–orbit coupling is HSE06's, less the 0.01 eV that the coupling takes from the gap in r²SCAN on this structure."], "on_the_method": {"known_error": "In our tests on 19 crystals other than halides to which it gave over 6 eV, HSE06 missed the measured gap, mostly an edge of absorption, by 0.65 eV on average, and was usually too narrow."}}, "run_times": {"this_property": ["HSE06 single point with band energies (9 atoms, 49 k-points, bands at 4 k-points): 10 s on 16 vCPUs (AMD EPYC).", "r²SCAN+SOC single point with band energies (9 atoms, 108 k-points, with a search for the band edges over many further k-points): 9 s on 16 vCPUs (AMD EPYC).", "Together these used 5.1 vCPU-minutes.", "Of these, the runs added for a study of the band edges with spin–orbit coupling (methods run: r²SCAN+SOC) used 2.4 vCPU-minutes.", "A calculation may also rest on runs that weren't added for it."]}}